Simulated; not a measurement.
{"material": "amorphous Si₇₉B₂₁ oxynitride with 24% N", "family": "silicate glasses and oxynitrides", "design": {"base": "Si", "second": "B", "second_percent": 21, "third": null, "third_percent": 0, "fourth": null, "fourth_percent": 0, "nitrogen": 24}, "nominal_atomic_percent": {"B": 7.8, "N": 15.08, "O": 47.77, "Si": 29.35}, "method": "The learned potential PET-MAD-S 1.6 cooled 6 melts of about 100 atoms (starting temperature 4000 to 4500 K) at 110 to 120 K/ps, with its pressure corrected to DFT's, to 45% of their starting temperature, and then to 300 K in a few ps. r²SCAN+rVV10 then relaxed each glass's atoms and volume at 0 K. Springs kept the hot anions from pairing. So fast a quench leaves more disorder than a real glass has, and the composition may really crystallise or unmix. VASP then calculated the cells in r²SCAN+rVV10 at one k-point, without spin. A cell counts as relaxed if no force is over 0.15 eV/Å. A learned potential proposes how the ions follow a strain or a field, and directions in which it slides are pinned. That can leave one cell's modulus a fifth too high. The moduli are Voigt's averages, an upper bound. Neighbours are counted within 1.32 times the cation's usual distance to its three nearest anions, and their means are over the cations. The mean bond length averages each kind of bond's median. The formation energy is from the elements' crystals and molecules, whose runs had their own cutoff and k-meshes, with no correction. The electrons' responses are plain r²SCAN's. The spectrum is of independent electrons on a finer mesh, with the empty bands raised by HSE06's shift. Tauc's line is fitted where α is 30,000 to 200,000 per cm, and no gap is given where it ends well below the cells' lowest transitions. The index is at 633 nm, from ε∞ in a finite field, with that spectrum's dispersion.", "check_against_measurements": {"summary": "Against measurements on dense films and bulk glasses of oxides and oxynitrides, this method's mean error, and its root-mean-square error in a change, were: density 1% low and 5% (45 cases); Young's modulus 18% low and 21% (29 cases); index 1% high and 3% (34 cases); dielectric constant κ 3% low and 37% (76 cases); Tauc gap 13% low and 23% (31 cases, and 1 with no value). Over amorphous materials of all sorts, they were 1% high and 2% for 50 bond lengths, and 1% high and 13% for 53 coordination numbers. No formation energy or thermal conductivity was compared.", "properties": {"density": {"bar": "met", "least_change_taken_as_resolved": "12%"}, "Young's modulus": {"bar": "missed, with an error in a change of 21% (23% among films), against a bar of 11% and 64% for predicting no change", "least_change_taken_as_resolved": "26%"}, "refractive index": {"bar": "missed, with an error in a change of 4.1% among films, against a bar of 3.5% and 19% for predicting no change", "least_change_taken_as_resolved": "7%"}, "dielectric constant κ": {"bar": "missed, with an error in a change of 37% (45% among films), against a bar of 15% and 90% for predicting no change", "least_change_taken_as_resolved": "57%"}, "Tauc gap": {"bar": "missed, with an error in a change of 23%, against a bar of 9% and 39% for predicting no change", "least_change_taken_as_resolved": "26%"}, "mean bond length": {"bar": "missed, with an error in a change of 2.7% among films, against a bar of 2% and 22% for predicting no change", "least_change_taken_as_resolved": "4%"}, "mean coordination number": {"bar": "missed, with an error in a change of 13% (15% among films), against a bar of 10% and 69% for predicting no change", "least_change_taken_as_resolved": "17%"}}}, "caution": "Some of these results are doubtful; see the notes after them.", "density_g_per_cm3": {"mean": 2.251, "standard_error": 0.019, "cells": 6}, "youngs_modulus_gpa": {"mean": 79.556, "standard_error": 2.026, "cells": 6}, "refractive_index": {"mean": 1.57, "standard_error": 0.004, "cells": 4}, "static_dielectric_constant": {"mean": 4.368, "standard_error": 0.057, "cells": 4}, "tauc_gap_ev": {"mean": 5.474, "standard_error": 0.226, "cells": 4}, "mean_coordination": {"mean": 3.746, "standard_error": 0.006, "cells": 6}, "mean_bond_length_angstrom": {"mean": 1.613, "standard_error": 0.002, "cells": 6}, "formation_energy_ev_per_atom": {"mean": -2.339, "standard_error": 0.013, "cells": 6}, "reuss_lower_bound_on_youngs_modulus_gpa": 69.921, "neighbours": {"B": {"N": {"number": 1.191, "median_distance_angstrom": 1.441}, "O": {"number": 1.681, "median_distance_angstrom": 1.368}}, "N": {"B": {"number": 0.615, "median_distance_angstrom": 1.441}, "Si": {"number": 2.198, "median_distance_angstrom": 1.73}}, "O": {"B": {"number": 0.274, "median_distance_angstrom": 1.368}, "Si": {"number": 1.75, "median_distance_angstrom": 1.624}}, "Si": {"N": {"number": 1.13, "median_distance_angstrom": 1.73}, "O": {"number": 2.847, "median_distance_angstrom": 1.624}}}, "spectrum": {"note": "Near and below the gap it includes the defect states that so fast a quench leaves.", "photon_energy_ev": [4.5, 5.0, 5.5, 6.0, 6.5, 7.0, 7.5, 8.0, 8.5], "epsilon_2": [0.01, 0.037, 0.038, 0.057, 0.131, 0.395, 0.551, 0.74, 0.99]}, "notes_on_the_results": {"known_limit": "Over the 6 cells of amorphous Si₇₉B₂₁ oxynitride with 24% N, 7 of the 47 B atoms have only two neighbours. The learned potential's fast quench often leaves such atoms, so boron's coordination here, and the properties that depend on it, needn't be a real glass's.", "remarks": ["HSE06's highest filled and lowest empty levels at Γ, which may be a defect's, lie 3.06, 4.66, 4.16, 4.44 eV apart in the cells. It puts the six levels on each side of the gap 0.96 eV further apart, on average, than r²SCAN does.", "Tauc's line is fitted to the cells' mean r²SCAN spectrum of independent electrons, raised by that much, where α is 30,000 to 200,000 cm⁻¹. α first reaches 10,000 cm⁻¹ at 6.00 eV and 100,000 cm⁻¹ at 7.40 eV.", "The cells' own indices are 1.573, 1.581, 1.560, 1.568, and those cells' mean density is 2.260 g/cm³."]}, "run_times": ["melt and quench on the learned potential PET-MAD-S 1.6 (with VASP's single points, to correct its pressure), 6 runs (97 to 105 atoms): 6,856 to 9,056 s each on 4 vCPUs (AMD EPYC).", "r²SCAN+rVV10 relaxation in VASP, 6 runs (97 to 105 atoms): 267 to 543 s each on 16 vCPUs (AMD EPYC, Intel Xeon).", "r²SCAN response to a field in VASP, 4 runs (97 to 105 atoms): 976 to 1,589 s each on 16 vCPUs (AMD EPYC, Intel Xeon).", "r²SCAN response to a field in VASP (again, by damped steps, as the Born charges had missed their sum rule), 2 runs (102 to 105 atoms): 1,677 to 2,331 s each on 16 vCPUs (AMD EPYC).", "r²SCAN+rVV10 force constants in VASP, 4 runs (97 to 105 atoms): 441 to 507 s each on 16 vCPUs (AMD EPYC, Intel Xeon).", "r²SCAN+rVV10 elastic constants in VASP, 6 runs (97 to 105 atoms): 582 to 1,439 s each on 16 vCPUs (AMD EPYC, Intel Xeon).", "HSE06 levels in VASP, 4 runs (97 to 105 atoms): 99 to 274 s each on 16 vCPUs (AMD EPYC, Intel Xeon).", "r²SCAN optical spectrum in VASP, 4 runs (97 to 105 atoms): 324 to 706 s each on 16 vCPUs (AMD EPYC, Intel Xeon)."]}